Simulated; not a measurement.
{"series": "Wet etching by HF, with 3 further water molecules: Si–SiH₃, with H or SiH₃ on the centre", "what_changes": "the number of SiH₃ groups on the centre", "about": "These values are gathered from the members' own records, and the series may have further members that aren't given here. A pair of members is compared in the methods that have both. The methods disagree on it if two put it in opposite orders, each by more than any stated margin, and it's otherwise too close to tell if one is within that margin. Signs are counted likewise. A percentage is null where the mean size is within the margin. Agreement between methods doesn't show that they're right.", "quantities": [{"quantity": "the free-energy barrier at 25 °C, in kJ/mol, as the largest rise from the separate reactants, their complex or an intermediate", "methods_and_checks": ["Each cluster is a free molecule, whose name gives the bond that breaks after a dash, or as atoms 1 and 2 of its SMILES, and one step's rate isn't a film's etch rate. The functionals' values are def2-TZVPD single points by PySCF 2.15.1, in SMD water unless another continuum is named, on B3LYP-D4's structures, which a learned potential proposed, and with B3LYP-D4's vibrations. Any CCSD(T) is Psi4 1.11's DLPNO, with MP2's correction to the basis limit and ωB97M-V's solvation. The separate reactants are the cluster alone, and the etchant with its waters, each at 1 mol/L but for water, which is pure. Every method's barrier is along the path whose top is the lowest found by ωB97M-V, though it may start from a minimum beside that path, and every method's highest free energy is on that same path, which needn't be the lowest by the other methods. These calculations missed their check against measurements. ωB97M-V's barriers are 13 kJ/mol (17%) off on average for molecules in water, and order 49 of 53 clearly different pairs rightly, but its differences are about as far off as the measured ones are large. Against films' etch rates it's 27 kJ/mol (30%) off for Si, Ge and their compounds, and 44 (54%) too low for metals' oxides. It orders only 24 of 35 clear pairs of films rightly, and wrongly makes nitride faster than silica in dilute HF, and Ge slower than Si in H₂O₂."], "members": [{"member": "SiH₃–SiH₃", "note": "Associative.", "ωB97M-V": 108.3, "PBE0-D3(BJ)": 107.5, "r²SCAN-D4": 104.2, "LC-ωPBE-D3(BJ)": 120.4, "CCSD(T)": 124.0, "ωB97M-V in C-PCM": 120.0}, {"member": "SiH₂(SiH₃)–SiH₃", "note": "Direct.", "ωB97M-V": 103.8, "PBE0-D3(BJ)": 108.6, "r²SCAN-D4": 103.5, "LC-ωPBE-D3(BJ)": 116.0, "CCSD(T)": 117.9, "ωB97M-V in C-PCM": 113.1}, {"member": "SiH(SiH₃)₂–SiH₃", "note": "Direct.", "ωB97M-V": 119.2, "PBE0-D3(BJ)": 125.9, "r²SCAN-D4": 120.8, "LC-ωPBE-D3(BJ)": 132.0, "CCSD(T)": 135.5, "ωB97M-V in C-PCM": 129.0}, {"member": "Si(SiH₃)₃–SiH₃", "note": "Associative.", "ωB97M-V": 142.1, "PBE0-D3(BJ)": 147.4, "r²SCAN-D4": 146.5, "LC-ωPBE-D3(BJ)": 156.8, "ωB97M-V in C-PCM": 158.4}], "agreement": {"margin": 4.0, "all methods": {"on_each_member's_sign": {"agree": 4, "disagree": 0}, "on_each_pair's_order": {"agree": 5, "disagree": 0, "too_close_to_tell": 1}}, "PBE0-D3(BJ) against ωB97M-V": {"on_each_member's_sign": {"agree": 4, "disagree": 0}, "on_each_pair's_order": {"agree": 5, "disagree": 0, "too_close_to_tell": 1}, "mean_difference": 4.0, "mean_absolute_difference_as_percent_of_the_mean_size": 3.7, "mean_absolute_difference_in_changes_between_members_as_percent_of_their_mean_size": 18.3}, "r²SCAN-D4 against ωB97M-V": {"on_each_member's_sign": {"agree": 4, "disagree": 0}, "on_each_pair's_order": {"agree": 5, "disagree": 0, "too_close_to_tell": 1}, "mean_difference": 0.4, "mean_absolute_difference_as_percent_of_the_mean_size": 2.2, "mean_absolute_difference_in_changes_between_members_as_percent_of_their_mean_size": 21.8}, "LC-ωPBE-D3(BJ) against ωB97M-V": {"on_each_member's_sign": {"agree": 4, "disagree": 0}, "on_each_pair's_order": {"agree": 6, "disagree": 0}, "mean_difference": 13.0, "mean_absolute_difference_as_percent_of_the_mean_size": 10.9, "mean_absolute_difference_in_changes_between_members_as_percent_of_their_mean_size": 6.7}, "ωB97M-V in C-PCM against ωB97M-V": {"on_each_member's_sign": {"agree": 4, "disagree": 0}, "on_each_pair's_order": {"agree": 6, "disagree": 0}, "mean_difference": 11.8, "mean_absolute_difference_as_percent_of_the_mean_size": 9.9, "mean_absolute_difference_in_changes_between_members_as_percent_of_their_mean_size": 18.2}, "CCSD(T) against ωB97M-V": {"on_each_member's_sign": {"agree": 3, "disagree": 0}, "on_each_pair's_order": {"agree": 3, "disagree": 0}, "mean_difference": 15.4, "mean_absolute_difference_as_percent_of_the_mean_size": 13.9, "mean_absolute_difference_in_changes_between_members_as_percent_of_their_mean_size": 14.3}}}, {"quantity": "the path's highest free energy above the separate reactants at 25 °C, in kJ/mol", "methods_and_checks": ["Each cluster is a free molecule, whose name gives the bond that breaks after a dash, or as atoms 1 and 2 of its SMILES, and one step's rate isn't a film's etch rate. The functionals' values are def2-TZVPD single points by PySCF 2.15.1, in SMD water unless another continuum is named, on B3LYP-D4's structures, which a learned potential proposed, and with B3LYP-D4's vibrations. Any CCSD(T) is Psi4 1.11's DLPNO, with MP2's correction to the basis limit and ωB97M-V's solvation. The separate reactants are the cluster alone, and the etchant with its waters, each at 1 mol/L but for water, which is pure. Every method's barrier is along the path whose top is the lowest found by ωB97M-V, though it may start from a minimum beside that path, and every method's highest free energy is on that same path, which needn't be the lowest by the other methods. These calculations missed their check against measurements. ωB97M-V's barriers are 13 kJ/mol (17%) off on average for molecules in water, and order 49 of 53 clearly different pairs rightly, but its differences are about as far off as the measured ones are large. Against films' etch rates it's 27 kJ/mol (30%) off for Si, Ge and their compounds, and 44 (54%) too low for metals' oxides. It orders only 24 of 35 clear pairs of films rightly, and wrongly makes nitride faster than silica in dilute HF, and Ge slower than Si in H₂O₂."], "members": [{"member": "SiH₃–SiH₃", "ωB97M-V": 108.3, "PBE0-D3(BJ)": 107.5, "r²SCAN-D4": 104.2, "LC-ωPBE-D3(BJ)": 120.4, "CCSD(T)": 124.0, "ωB97M-V in C-PCM": 120.0}, {"member": "SiH₂(SiH₃)–SiH₃", "ωB97M-V": 103.8, "PBE0-D3(BJ)": 108.6, "r²SCAN-D4": 103.5, "LC-ωPBE-D3(BJ)": 116.0, "CCSD(T)": 117.9, "ωB97M-V in C-PCM": 113.1}, {"member": "SiH(SiH₃)₂–SiH₃", "ωB97M-V": 119.2, "PBE0-D3(BJ)": 125.9, "r²SCAN-D4": 120.8, "LC-ωPBE-D3(BJ)": 132.0, "CCSD(T)": 135.5, "ωB97M-V in C-PCM": 129.0}, {"member": "Si(SiH₃)₃–SiH₃", "ωB97M-V": 142.1, "PBE0-D3(BJ)": 147.4, "r²SCAN-D4": 146.5, "LC-ωPBE-D3(BJ)": 156.8, "ωB97M-V in C-PCM": 158.4}], "agreement": {"margin": 4.0, "all methods": {"on_each_member's_sign": {"agree": 4, "disagree": 0}, "on_each_pair's_order": {"agree": 5, "disagree": 0, "too_close_to_tell": 1}}, "PBE0-D3(BJ) against ωB97M-V": {"on_each_member's_sign": {"agree": 4, "disagree": 0}, "on_each_pair's_order": {"agree": 5, "disagree": 0, "too_close_to_tell": 1}, "mean_difference": 4.0, "mean_absolute_difference_as_percent_of_the_mean_size": 3.7, "mean_absolute_difference_in_changes_between_members_as_percent_of_their_mean_size": 18.3}, "r²SCAN-D4 against ωB97M-V": {"on_each_member's_sign": {"agree": 4, "disagree": 0}, "on_each_pair's_order": {"agree": 5, "disagree": 0, "too_close_to_tell": 1}, "mean_difference": 0.4, "mean_absolute_difference_as_percent_of_the_mean_size": 2.2, "mean_absolute_difference_in_changes_between_members_as_percent_of_their_mean_size": 21.8}, "LC-ωPBE-D3(BJ) against ωB97M-V": {"on_each_member's_sign": {"agree": 4, "disagree": 0}, "on_each_pair's_order": {"agree": 6, "disagree": 0}, "mean_difference": 13.0, "mean_absolute_difference_as_percent_of_the_mean_size": 10.9, "mean_absolute_difference_in_changes_between_members_as_percent_of_their_mean_size": 6.7}, "ωB97M-V in C-PCM against ωB97M-V": {"on_each_member's_sign": {"agree": 4, "disagree": 0}, "on_each_pair's_order": {"agree": 6, "disagree": 0}, "mean_difference": 11.8, "mean_absolute_difference_as_percent_of_the_mean_size": 9.9, "mean_absolute_difference_in_changes_between_members_as_percent_of_their_mean_size": 18.2}, "CCSD(T) against ωB97M-V": {"on_each_member's_sign": {"agree": 3, "disagree": 0}, "on_each_pair's_order": {"agree": 3, "disagree": 0}, "mean_difference": 15.4, "mean_absolute_difference_as_percent_of_the_mean_size": 13.9, "mean_absolute_difference_in_changes_between_members_as_percent_of_their_mean_size": 14.3}}}, {"quantity": "the free energy of the whole reaction with the neutral reagent, between separate molecules with no explicit water at 25 °C, in kJ/mol", "methods_and_checks": ["Each cluster is a free molecule, whose name gives the bond that breaks after a dash, or as atoms 1 and 2 of its SMILES, and one step's rate isn't a film's etch rate. The functionals' values are def2-TZVPD single points by PySCF 2.15.1, in SMD water unless another continuum is named, on B3LYP-D4's structures, which a learned potential proposed, and with B3LYP-D4's vibrations. Any CCSD(T) is Psi4 1.11's DLPNO, with MP2's correction to the basis limit and ωB97M-V's solvation. The separate reactants are the cluster alone, and the etchant with its waters, each at 1 mol/L but for water, which is pure.", "Against eight measured equilibria, ωB97M-V's net reactions are 28 kJ/mol (109%) too favourable for the four in which HF replaces a borate's OH, and 6 (47%) off on average for the rest.", "Against the NBS tables (Wagman et al., J. Phys. Chem. Ref. Data 11, Suppl. 2, 1982), ωB97M-V in SMD hydrates a lone HF 14 kJ/mol (43%) too weakly, and a water 4 kJ/mol (16%) too strongly, which by itself makes the side with HF too high."], "members": [{"member": "SiH₃–SiH₃", "ωB97M-V": -116.2, "PBE0-D3(BJ)": -93.1, "r²SCAN-D4": -108.8, "LC-ωPBE-D3(BJ)": -101.3, "CCSD(T)": -111.1, "ωB97M-V in C-PCM": -117.5}, {"member": "SiH₂(SiH₃)–SiH₃", "ωB97M-V": -104.9, "PBE0-D3(BJ)": -81.4, "r²SCAN-D4": -97.3, "LC-ωPBE-D3(BJ)": -89.7, "CCSD(T)": -98.3, "ωB97M-V in C-PCM": -106.2}, {"member": "SiH(SiH₃)₂–SiH₃", "ωB97M-V": -92.4, "PBE0-D3(BJ)": -68.5, "r²SCAN-D4": -85.0, "LC-ωPBE-D3(BJ)": -76.4, "CCSD(T)": -84.6, "ωB97M-V in C-PCM": -93.7}, {"member": "Si(SiH₃)₃–SiH₃", "ωB97M-V": -78.7, "PBE0-D3(BJ)": -54.5, "r²SCAN-D4": -71.6, "LC-ωPBE-D3(BJ)": -61.7, "CCSD(T)": -69.8, "ωB97M-V in C-PCM": -79.9}], "agreement": {"margin": 4.0, "all methods": {"on_each_member's_sign": {"agree": 4, "disagree": 0}, "on_each_pair's_order": {"agree": 6, "disagree": 0}}, "PBE0-D3(BJ) against ωB97M-V": {"on_each_member's_sign": {"agree": 4, "disagree": 0}, "on_each_pair's_order": {"agree": 6, "disagree": 0}, "mean_difference": 23.7, "mean_absolute_difference_as_percent_of_the_mean_size": 24.1, "mean_absolute_difference_in_changes_between_members_as_percent_of_their_mean_size": 3.0}, "r²SCAN-D4 against ωB97M-V": {"on_each_member's_sign": {"agree": 4, "disagree": 0}, "on_each_pair's_order": {"agree": 6, "disagree": 0}, "mean_difference": 7.38, "mean_absolute_difference_as_percent_of_the_mean_size": 7.5, "mean_absolute_difference_in_changes_between_members_as_percent_of_their_mean_size": 1.2}, "LC-ωPBE-D3(BJ) against ωB97M-V": {"on_each_member's_sign": {"agree": 4, "disagree": 0}, "on_each_pair's_order": {"agree": 6, "disagree": 0}, "mean_difference": 15.8, "mean_absolute_difference_as_percent_of_the_mean_size": 16.1, "mean_absolute_difference_in_changes_between_members_as_percent_of_their_mean_size": 5.7}, "CCSD(T) against ωB97M-V": {"on_each_member's_sign": {"agree": 4, "disagree": 0}, "on_each_pair's_order": {"agree": 6, "disagree": 0}, "mean_difference": 7.1, "mean_absolute_difference_as_percent_of_the_mean_size": 7.2, "mean_absolute_difference_in_changes_between_members_as_percent_of_their_mean_size": 10.1}, "ωB97M-V in C-PCM against ωB97M-V": {"on_each_member's_sign": {"agree": 4, "disagree": 0}, "on_each_pair's_order": {"agree": 6, "disagree": 0}, "mean_difference": -1.27, "mean_absolute_difference_as_percent_of_the_mean_size": 1.3, "mean_absolute_difference_in_changes_between_members_as_percent_of_their_mean_size": 0.2}}}]}